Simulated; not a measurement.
{"formula": "Cu3Au2Zn8", "space_group": "Cmmm", "property": "Mössbauer parameters", "of": {"nucleus": "197Au"}, "method": {"name": "r²SCAN", "program": "dft", "known_error": "Those of linear gold(I) were 11 to 38% too small, and those of square-planar gold(III) up to 1.9 mm/s off, most of all where the measured one is near zero."}, "notes": ["Spin–orbit coupling is left out, which can move the gradients at and beside Au. In our tests it moved some heavy elements' by next to nothing, and Bi's in Bi₂Se₃ by over half.", "The line was fitted to shifts from −1.47 to +2.45 mm/s, so one outside that range may be further off."], "structure": {"cell": {"a": 7.948, "b": 13.612, "c": 3.739}, "sites": [["Cu", "2a", 0, 0, 0], ["Cu", "4h", 0.2296, 0, 0.5], ["Au", "4i", 0, 0.2602, 0], ["Zn", "4j", 0, 0.1283, 0.5], ["Zn", "4j", 0, 0.4016, 0.5], ["Zn", "8p", 0.2514, 0.3776, 0]], "relaxed_in": "r²SCAN", "starting_structure": "a calculated one from the Alexandria database"}, "values": {"sites": {"Au": {"isomer_shift_mm_per_s": null, "quadrupole_splitting_mm_per_s": -1.61, "Vzz_1e21_V_per_m2": -14.9, "asymmetry": 0.33, "Vzz_axis": "along b"}}}, "ground_state": {"method": "r²SCAN", "program": "dft", "energy_above_hull_meV_per_atom": 80, "magnetic_order": "none"}, "notes_on_the_results": {"notes": ["The parameters are for atoms at rest. Velocities are for the γ ray of 77.3 keV. The splitting has the sign of eQVzz, for the ground level's tabulated quadrupole moment Q of +547 mb (Stone, IAEA, INDC(NDS)-0833, 2021).", "At Au the isomer shift comes out as +4.59 mm/s.", "At Au, a coarser mesh of k-points changes the quadrupole splitting by 0.09 mm/s.", "By Löwdin's projections in the DFT code, Au's d orbitals hold 9.79 electrons, and dxy + dx²−y² − (dxz + dyz)/2 − dz² is +0.03, with z along the axis of Vzz. These counts move charge from anions to cations, so they compare only between sites with like neighbours, and to about 0.03 electron. A positive imbalance makes Vzz more positive, but uneven p orbitals, which aren't counted, often outweigh it.", "The isomer shift is against a source in Pt, from the density at the nucleus by a straight line that is fitted to the measured shifts of 12 sites. It misses those by nearly a fifth of their range, so the shift isn't given as a value."]}, "run_times": {"this_property": ["r²SCAN single point with electric field gradients (13 atoms, 936 k-points): 2.1 min on 4 vCPUs (Intel Xeon).", "r²SCAN single point with electric field gradients on a coarser k-mesh as a check (13 atoms, 480 k-points): 32 s on 4 vCPUs (Intel Xeon).", "r²SCAN single point (13 atoms, 480 k-points): 16 s on 16 vCPUs (AMD EPYC).", "Together these used 15 vCPU-minutes."]}}